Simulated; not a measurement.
{"material": "amorphous B₀.₆Sc₀.₄O₁.₅ on 4H-SiC", "family": "amorphous insulators on GaN and silicon carbide", "design": {"channel": "4H-SiC", "host": "B", "guest": "Sc", "share": 0.4, "nitrogen": 0}, "what": "one periodic stack of amorphous B₀.₆Sc₀.₄O₁.₅ and 4H-SiC(0001), with two interfaces", "formula": "Sc18B26C120H24O78Si120", "method": "Quenched from the melt with the learned potential PET-MAD, and partly relaxed in r²SCAN with the channel's inner planes held. The barriers use this stack's line-up, HSE06 edges for the channel, and dielectric-dependent PBE0 edges for the vibrating glass. The channel is two mirrored halves, whose backs are capped with hydrogen and face each other across a gap.", "check_against_measurements": {"summary": "Barriers for holes were compared with 18 photoemission values from three groups, mostly of simple oxides on GaN. A change of insulator within one group's values was 0.63 eV off, against 1.03 eV for predicting no change, but among the metal oxides alone it was hardly better than predicting no change. Barriers for electrons failed the same check (1.6 eV off, no better than no change), and oxynitrides, the interface's own dipole and the other properties are unchecked.", "properties": {"barrier for holes": {"bar": "missed, with an error in a change of 0.63 eV, where 0.5 was allowed and predicting no change gives 1.03", "least_change_taken_as_resolved": "0.65 eV"}}, "failed": {"barrier for electrons": "an error in a change of 1.63 eV, against a bar of 0.50 and 1.60 for predicting no change"}}, "known_limit": "Against 12 measured cases on GaN and SiC, ten of this method's conduction edges were within about 0.8 eV, as often high as low. MgO's was about 3 eV too low, and that of an oxide of Al and Ti 1.5 eV too high. So a change in the barrier for electrons between insulators was no better than predicting none.", "caveats": ["By our own rule, a cell is partly crystallised if its cations' strongest Bragg peak is over half a perfect crystal's. Glassy ones have 0.15 to 0.4 of it, and some lie between.", "The hybrid's gaps of these glasses can miss those of real films by about 2 eV either way. Silica's is 9.9 eV against a measured 8.9 (Afanas'ev and Stesmans, 2000), and MgO's barriers on GaN are 2.3 eV for holes and 0.1 for electrons, against a measured 1.2 and 2.8 (Supardan and colleagues, 2019)."], "quench_ps": 13.8, "partly_crystallised": false, "strongest_bragg_peak_of_the_cations": 0.208, "barriers_ev": {"electrons": 1.373, "holes": 3.25}, "r2scan_gap_at_one_k_point_ev": 2.085, "largest_force_left_ev_angstrom": 0.074, "structure_from_learned_potential": {"lattice_angstrom": [[9.228, 5.328, 0.0], [-9.228, 5.328, 0.0], [0.0, 0.0, 45.001]], "sites_fractional": [["Si", 0.9983, 0.5003, 0.61], ["Si", 0.1648, 0.8371, 0.6087], ["Si", 0.0025, 0.9968, 0.6074], ["Si", 0.1673, 0.3386, 0.6114], ["Si", 0.3323, 0.667, 0.6095], ["Si", 0.3387, 0.172, 0.608], ["Si", 0.5013, 0.5041, 0.6059], ["Si", 0.6656, 0.8266, 0.608], ["Si", 0.5, 0.9986, 0.6088], ["Si", 0.6631, 0.3323, 0.6075], ["Si", 0.8327, 0.6645, 0.6089], ["Si", 0.8338, 0.1622, 0.6114], ["C", 0.1656, 0.6691, 0.5957], ["C", 0.3342, 0.0015, 0.5951], ["C", 0.1683, 0.1691, 0.5965], ["C", 0.332, 0.5009, 0.5945], ["C", 0.5011, 0.8327, 0.5954], ["C", 0.5002, 0.3362, 0.5934], ["C", 0.6696, 0.6668, 0.5932], ["C", 0.8337, 0.9966, 0.5957], ["C", 0.668, 0.1655, 0.5958], ["C", 0.8317, 0.4978, 0.5952], ["C", 0.9987, 0.8311, 0.5939], ["C", 0.9981, 0.3321, 0.5963], ["Si", 0.1663, 0.667, 0.5535], ["Si", 0.3334, 1.0, 0.553], ["Si", 0.1671, 0.1677, 0.5535], ["Si", 0.3323, 0.4999, 0.553], ["Si", 0.5, 0.833, 0.5532], ["Si", 0.4999, 0.3338, 0.5521], ["Si", 0.6676, 0.667, 0.5522], ["Si", 0.8332, 0.9994, 0.5533], ["Si", 0.6675, 0.1665, 0.5534], ["Si", 0.8332, 0.4995, 0.5531], ["Si", 0.9995, 0.8325, 0.5525], ["Si", 0.9994, 0.3331, 0.554], ["C", 0.1667, 0.5, 0.5392], ["C", 0.3333, 0.8333, 0.5392], ["C", 0.1667, 1.0, 0.5392], ["C", 0.3333, 0.3333, 0.5392], ["C", 0.5, 0.6667, 0.5392], ["C", 0.5, 0.1667, 0.5392], ["C", 0.6667, 0.5, 0.5392], ["C", 0.8333, 0.8333, 0.5392], ["C", 0.6667, 1.0, 0.5392], ["C", 0.8333, 0.3333, 0.5392], ["C", 0.0, 0.6667, 0.5392], ["C", 0.0, 0.1667, 0.5392], ["Si", 0.1667, 0.5, 0.4971], ["Si", 0.3333, 0.8333, 0.4971], ["Si", 0.1667, 1.0, 0.4971], ["Si", 0.3333, 0.3333, 0.4971], ["Si", 0.5, 0.6667, 0.4971], ["Si", 0.5, 0.1667, 0.4971], ["Si", 0.6667, 0.5, 0.4971], ["Si", 0.8333, 0.8333, 0.4971], ["Si", 0.6667, 1.0, 0.4971], ["Si", 0.8333, 0.3333, 0.4971], ["Si", 0.0, 0.6667, 0.4971], ["Si", 0.0, 0.1667, 0.4971], ["C", 0.1667, 0.6667, 0.4831], ["C", 0.3333, 0.0, 0.4831], ["C", 0.1667, 0.1667, 0.4831], ["C", 0.3333, 0.5, 0.4831], ["C", 0.5, 0.8333, 0.4831], ["C", 0.5, 0.3333, 0.4831], ["C", 0.6667, 0.6667, 0.4831], ["C", 0.8333, 0.0, 0.4831], ["C", 0.6667, 0.1667, 0.4831], ["C", 0.8333, 0.5, 0.4831], ["C", 0.0, 0.8333, 0.4831], ["C", 0.0, 0.3333, 0.4831], ["Si", 0.1667, 0.6667, 0.4411], ["Si", 0.3333, 0.0, 0.4411], ["Si", 0.1667, 0.1667, 0.4411], ["Si", 0.3333, 0.5, 0.4411], ["Si", 0.5, 0.8333, 0.4411], ["Si", 0.5, 0.3333, 0.4411], ["Si", 0.6667, 0.6667, 0.4411], ["Si", 0.8333, 0.0, 0.4411], ["Si", 0.6667, 0.1667, 0.4411], ["Si", 0.8333, 0.5, 0.4411], ["Si", 0.0, 0.8333, 0.4411], ["Si", 0.0, 0.3333, 0.4411], ["C", 1.0, 0.5, 0.4273], ["C", 0.1667, 0.8333, 0.4273], ["C", 0.0, 0.0, 0.4273], ["C", 0.1667, 0.3333, 0.4273], ["C", 0.3333, 0.6667, 0.4273], ["C", 0.3333, 0.1667, 0.4273], ["C", 0.5, 0.5, 0.4273], ["C", 0.6667, 0.8333, 0.4273], ["C", 0.5, 1.0, 0.4273], ["C", 0.6667, 0.3333, 0.4273], ["C", 0.8333, 0.6667, 0.4273], ["C", 0.8333, 0.1667, 0.4273], ["Si", 1.0, 0.5, 0.3852], ["Si", 0.1667, 0.8333, 0.3852], ["Si", 0.0, 0.0, 0.3852], ["Si", 0.1667, 0.3333, 0.3852], ["Si", 0.3333, 0.6667, 0.3852], ["Si", 0.3333, 0.1667, 0.3852], ["Si", 0.5, 0.5, 0.3852], ["Si", 0.6667, 0.8333, 0.3852], ["Si", 0.5, 1.0, 0.3852], ["Si", 0.6667, 0.3333, 0.3852], ["Si", 0.8333, 0.6667, 0.3852], ["Si", 0.8333, 0.1667, 0.3852], ["C", 0.1667, 0.6667, 0.3712], ["C", 0.3333, 0.0, 0.3712], ["C", 0.1667, 0.1667, 0.3712], ["C", 0.3333, 0.5, 0.3712], ["C", 0.5, 0.8333, 0.3712], ["C", 0.5, 0.3333, 0.3712], ["C", 0.6667, 0.6667, 0.3712], ["C", 0.8333, 0.0, 0.3712], ["C", 0.6667, 0.1667, 0.3712], ["C", 0.8333, 0.5, 0.3712], ["C", 0.0, 0.8333, 0.3712], ["C", 0.0, 0.3333, 0.3712], ["H", 0.1667, 0.6667, 0.3474], ["H", 0.3333, 0.0, 0.3474], ["H", 0.1667, 0.1667, 0.3474], ["H", 0.3333, 0.5, 0.3474], ["H", 0.5, 0.8333, 0.3474], ["H", 0.5, 0.3333, 0.3474], ["H", 0.6667, 0.6667, 0.3474], ["H", 0.8333, 0.0, 0.3474], ["H", 0.6667, 0.1667, 0.3474], ["H", 0.8333, 0.5, 0.3474], ["H", 0.0, 0.8333, 0.3474], ["H", 0.0, 0.3333, 0.3474], ["Si", 0.9933, 0.5035, 0.9996], ["Si", 0.1643, 0.8382, 0.0005], ["Si", 0.0005, 0.9992, 0.9993], ["Si", 0.1671, 0.3445, 0.9987], ["Si", 0.3306, 0.6718, 0.9993], ["Si", 0.3304, 0.1724, 0.9991], ["Si", 0.4985, 0.5026, 0.9989], ["Si", 0.6668, 0.8362, 0.9972], ["Si", 0.5025, 0.0083, 0.9995], ["Si", 0.6628, 0.3295, 0.0013], ["Si", 0.8334, 0.6661, 0.0009], ["Si", 0.8354, 0.1707, 0.9987], ["C", 0.1621, 0.6694, 0.0132], ["C", 0.3331, 0.005, 0.0133], ["C", 0.1638, 0.1713, 0.0127], ["C", 0.3341, 0.5057, 0.0142], ["C", 0.5012, 0.8389, 0.0123], ["C", 0.4979, 0.335, 0.0137], ["C", 0.667, 0.6703, 0.0126], ["C", 0.8338, 0.0015, 0.0122], ["C", 0.6686, 0.1676, 0.0148], ["C", 0.8282, 0.4983, 0.0147], ["C", 0.9979, 0.8345, 0.015], ["C", 0.9989, 0.3393, 0.0135], ["Si", 0.1656, 0.6666, 0.0556], ["Si", 0.3335, 0.0012, 0.0556], ["Si", 0.1661, 0.1677, 0.0553], ["Si", 0.3334, 0.5008, 0.0556], ["Si", 0.5008, 0.8345, 0.0551], ["Si", 0.4992, 0.3335, 0.0557], ["Si", 0.6665, 0.6677, 0.0553], ["Si", 0.8332, 0.9999, 0.055], ["Si", 0.6672, 0.1665, 0.0561], ["Si", 0.8325, 0.4993, 0.0563], ["Si", 0.9995, 0.8336, 0.0563], ["Si", 0.9999, 0.3346, 0.0555], ["C", 0.1667, 0.5, 0.0698], ["C", 0.3333, 0.8333, 0.0698], ["C", 0.1667, 1.0, 0.0698], ["C", 0.3333, 0.3333, 0.0698], ["C", 0.5, 0.6667, 0.0698], ["C", 0.5, 0.1667, 0.0698], ["C", 0.6667, 0.5, 0.0698], ["C", 0.8333, 0.8333, 0.0698], ["C", 0.6667, 1.0, 0.0698], ["C", 0.8333, 0.3333, 0.0698], ["C", 0.0, 0.6667, 0.0698], ["C", 0.0, 0.1667, 0.0698], ["Si", 0.1667, 0.5, 0.1119], ["Si", 0.3333, 0.8333, 0.1119], ["Si", 0.1667, 1.0, 0.1119], ["Si", 0.3333, 0.3333, 0.1119], ["Si", 0.5, 0.6667, 0.1119], ["Si", 0.5, 0.1667, 0.1119], ["Si", 0.6667, 0.5, 0.1119], ["Si", 0.8333, 0.8333, 0.1119], ["Si", 0.6667, 1.0, 0.1119], ["Si", 0.8333, 0.3333, 0.1119], ["Si", 0.0, 0.6667, 0.1119], ["Si", 0.0, 0.1667, 0.1119], ["C", 0.1667, 0.6667, 0.1259], ["C", 0.3333, 0.0, 0.1259], ["C", 0.1667, 0.1667, 0.1259], ["C", 0.3333, 0.5, 0.1259], ["C", 0.5, 0.8333, 0.1259], ["C", 0.5, 0.3333, 0.1259], ["C", 0.6667, 0.6667, 0.1259], ["C", 0.8333, 0.0, 0.1259], ["C", 0.6667, 0.1667, 0.1259], ["C", 0.8333, 0.5, 0.1259], ["C", 0.0, 0.8333, 0.1259], ["C", 0.0, 0.3333, 0.1259], ["Si", 0.1667, 0.6667, 0.1679], ["Si", 0.3333, 0.0, 0.1679], ["Si", 0.1667, 0.1667, 0.1679], ["Si", 0.3333, 0.5, 0.1679], ["Si", 0.5, 0.8333, 0.1679], ["Si", 0.5, 0.3333, 0.1679], ["Si", 0.6667, 0.6667, 0.1679], ["Si", 0.8333, 0.0, 0.1679], ["Si", 0.6667, 0.1667, 0.1679], ["Si", 0.8333, 0.5, 0.1679], ["Si", 0.0, 0.8333, 0.1679], ["Si", 0.0, 0.3333, 0.1679], ["C", 1.0, 0.5, 0.1817], ["C", 0.1667, 0.8333, 0.1817], ["C", 0.0, 0.0, 0.1817], ["C", 0.1667, 0.3333, 0.1817], ["C", 0.3333, 0.6667, 0.1817], ["C", 0.3333, 0.1667, 0.1817], ["C", 0.5, 0.5, 0.1817], ["C", 0.6667, 0.8333, 0.1817], ["C", 0.5, 1.0, 0.1817], ["C", 0.6667, 0.3333, 0.1817], ["C", 0.8333, 0.6667, 0.1817], ["C", 0.8333, 0.1667, 0.1817], ["Si", 1.0, 0.5, 0.2238], ["Si", 0.1667, 0.8333, 0.2238], ["Si", 0.0, 0.0, 0.2238], ["Si", 0.1667, 0.3333, 0.2238], ["Si", 0.3333, 0.6667, 0.2238], ["Si", 0.3333, 0.1667, 0.2238], ["Si", 0.5, 0.5, 0.2238], ["Si", 0.6667, 0.8333, 0.2238], ["Si", 0.5, 1.0, 0.2238], ["Si", 0.6667, 0.3333, 0.2238], ["Si", 0.8333, 0.6667, 0.2238], ["Si", 0.8333, 0.1667, 0.2238], ["C", 0.1667, 0.6667, 0.2378], ["C", 0.3333, 0.0, 0.2378], ["C", 0.1667, 0.1667, 0.2378], ["C", 0.3333, 0.5, 0.2378], ["C", 0.5, 0.8333, 0.2378], ["C", 0.5, 0.3333, 0.2378], ["C", 0.6667, 0.6667, 0.2378], ["C", 0.8333, 0.0, 0.2378], ["C", 0.6667, 0.1667, 0.2378], ["C", 0.8333, 0.5, 0.2378], ["C", 0.0, 0.8333, 0.2378], ["C", 0.0, 0.3333, 0.2378], ["H", 0.1667, 0.6667, 0.2616], ["H", 0.3333, 0.0, 0.2616], ["H", 0.1667, 0.1667, 0.2616], ["H", 0.3333, 0.5, 0.2616], ["H", 0.5, 0.8333, 0.2616], ["H", 0.5, 0.3333, 0.2616], ["H", 0.6667, 0.6667, 0.2616], ["H", 0.8333, 0.0, 0.2616], ["H", 0.6667, 0.1667, 0.2616], ["H", 0.8333, 0.5, 0.2616], ["H", 0.0, 0.8333, 0.2616], ["H", 0.0, 0.3333, 0.2616], ["O", 0.5272, 0.568, 0.7364], ["Sc", 0.2577, 0.0408, 0.8168], ["B", 0.8817, 0.8766, 0.8541], ["B", 0.3403, 0.6066, 0.7913], ["O", 0.0116, 0.9769, 0.9626], ["O", 0.2886, 0.6965, 0.7886], ["O", 0.0635, 0.2107, 0.9118], ["O", 0.7651, 0.8803, 0.8425], ["Sc", 0.9018, 0.0872, 0.8249], ["B", 0.8805, 0.563, 0.9486], ["O", 0.7517, 0.3204, 0.8177], ["O", 0.7559, 0.9139, 0.9093], ["O", 0.9572, 0.6617, 0.7675], ["O", 0.2953, 0.6354, 0.7117], ["O", 0.1186, 0.3004, 0.746], ["Sc", 0.6024, 0.3414, 0.8427], ["O", 0.9634, 0.504, 0.9619], ["O", 0.7917, 0.2074, 0.7301], ["Sc", 0.3733, 0.5582, 0.9396], ["O", 0.5601, 0.6416, 0.6874], ["B", 0.5216, 0.5907, 0.8257], ["O", 0.877, 0.3541, 0.9044], ["B", 0.2119, 0.3018, 0.9099], ["O", 0.1113, 0.819, 0.829], ["O", 0.6734, 0.839, 0.9606], ["O", 0.8308, 0.132, 0.647], ["Sc", 0.8679, 0.0073, 0.6746], ["O", 0.8245, 0.1107, 0.7849], ["O", 0.5248, 0.7368, 0.9165], ["O", 0.3281, 0.6649, 0.6452], ["O", 0.5101, 0.6354, 0.852], ["O", 0.8073, 0.3781, 0.6953], ["O", 0.4367, 0.2826, 0.7444], ["Sc", 0.8966, 0.5852, 0.6788], ["O", 0.4945, 0.9964, 0.6448], ["Sc", 0.7897, 0.2719, 0.7755], ["O", 0.1688, 0.3581, 0.6469], ["B", 0.1247, 0.3988, 0.7665], ["B", 0.0716, 0.9063, 0.6606], ["O", 0.5591, 0.4892, 0.8173], ["B", 0.0836, 0.9082, 0.9488], ["O", 0.7213, 0.4123, 0.8763], ["Sc", 0.6103, 0.2904, 0.7196], ["O", 0.6578, 0.7946, 0.6452], ["O", 0.0709, 0.067, 0.8038], ["O", 0.9516, 0.9393, 0.7574], ["B", 0.4933, 0.0167, 0.6748], ["O", 0.0155, 0.3545, 0.7041], ["B", 0.0465, 0.2576, 0.7196], ["O", 0.0396, 0.8872, 0.6895], ["O", 0.8459, 0.1795, 0.9629], ["O", 0.3248, 0.6794, 0.9639], ["B", 0.56, 0.5407, 0.7085], ["O", 0.9832, 0.5158, 0.8311], ["O", 0.4925, 0.5013, 0.9632], ["B", 0.061, 0.9946, 0.778], ["B", 0.8918, 0.3697, 0.8315], ["B", 0.2111, 0.7352, 0.8784], ["O", 0.4779, 0.6377, 0.7988], ["B", 0.2144, 0.702, 0.7155], ["O", 0.8338, 0.5406, 0.9204], ["B", 0.552, 0.1765, 0.9513], ["O", 0.3697, 0.187, 0.6444], ["O", 0.153, 0.8501, 0.9644], ["O", 0.9945, 0.0094, 0.8627], ["O", 0.4887, 0.9303, 0.6958], ["O", 0.9929, 0.1242, 0.7095], ["B", 0.4771, 0.0228, 0.8369], ["B", 0.3687, 0.2056, 0.9336], ["B", 0.5804, 0.654, 0.6572], ["O", 0.6332, 0.3175, 0.6438], ["O", 0.7348, 0.9035, 0.7065], ["B", 0.0271, 0.7631, 0.854], ["O", 0.1744, 0.9669, 0.7724], ["Sc", 0.4569, 0.4436, 0.7739], ["O", 0.258, 0.4419, 0.9053], ["O", 0.5339, 0.1414, 0.7608], ["O", 0.8351, 0.6621, 0.6449], ["Sc", 0.0787, 0.6458, 0.7993], ["O", 0.3202, 0.1784, 0.9627], ["O", 0.0096, 0.98, 0.6447], ["O", 0.152, 0.8592, 0.6451], ["O", 0.4402, 0.126, 0.8473], ["O", 0.4107, 0.2312, 0.7944], ["O", 0.7493, 0.4319, 0.7537], ["Sc", 0.1726, 0.5219, 0.6709], ["O", 0.5015, 0.1522, 0.6826], ["Sc", 0.0522, 0.8336, 0.7333], ["O", 0.649, 0.3057, 0.9648], ["Sc", 0.9708, 0.0012, 0.9088], ["O", 0.5946, 0.4443, 0.6985], ["B", 0.5019, 0.2271, 0.6565], ["O", 0.8955, 0.7545, 0.8569], ["O", 0.08, 0.9061, 0.9193], ["B", 0.4529, 0.2077, 0.7673], ["Sc", 0.9865, 0.3257, 0.9357], ["O", 0.3044, 0.2448, 0.9121], ["O", 0.4831, 0.1867, 0.9261], ["O", 0.8589, 0.6447, 0.7216], ["O", 0.0969, 0.6539, 0.697], ["B", 0.6523, 0.8301, 0.9302], ["B", 0.8494, 0.5738, 0.7478], ["O", 0.8485, 0.6526, 0.9649], ["Sc", 0.803, 0.0063, 0.7452], ["O", 0.5636, 0.9823, 0.8497], ["B", 0.8106, 0.4314, 0.9001], ["O", 0.5127, 0.0432, 0.9633], ["O", 0.517, 0.5278, 0.642], ["O", 0.2605, 0.4611, 0.7815], ["O", 0.1681, 0.3716, 0.9632], ["O", 0.9996, 0.5108, 0.6463], ["O", 0.0218, 0.4318, 0.7728], ["O", 0.4032, 0.966, 0.8097], ["O", 0.243, 0.8103, 0.736], ["O", 0.9323, 0.2726, 0.8381], ["B", 0.8704, 0.3134, 0.7093], ["O", 0.0814, 0.7163, 0.8773], ["Sc", 0.521, 0.7802, 0.7147], ["Sc", 0.4179, 0.9109, 0.7675], ["Sc", 0.5688, 0.8204, 0.8724], ["O", 0.3346, 0.7543, 0.8774], ["O", 0.5745, 0.8828, 0.754]]}, "structure_after_r2scan": {"lattice_angstrom": [[9.228, 5.328, 0.0], [-9.228, 5.328, 0.0], [0.0, 0.0, 45.001]], "sites_fractional": [["Si", 0.9986, 0.499, 0.6101], ["Si", 0.165, 0.8353, 0.6087], ["Si", 0.0032, 0.9954, 0.6079], ["Si", 0.1673, 0.3366, 0.6114], ["Si", 0.3324, 0.6656, 0.6098], ["Si", 0.3388, 0.1704, 0.6083], ["Si", 0.5012, 0.5026, 0.6064], ["Si", 0.6653, 0.8252, 0.6084], ["Si", 0.4999, 0.9973, 0.6091], ["Si", 0.6633, 0.331, 0.6078], ["Si", 0.8329, 0.6629, 0.6093], ["Si", 0.8339, 0.1613, 0.6116], ["C", 0.1658, 0.6676, 0.5959], ["C", 0.3343, 0.0001, 0.5953], ["C", 0.1683, 0.1675, 0.5968], ["C", 0.3324, 0.4995, 0.5948], ["C", 0.5011, 0.8318, 0.5957], ["C", 0.5004, 0.3352, 0.5937], ["C", 0.6696, 0.6655, 0.5936], ["C", 0.834, 0.9954, 0.5963], ["C", 0.6679, 0.1644, 0.5961], ["C", 0.832, 0.4966, 0.5956], ["C", 0.9987, 0.8299, 0.5941], ["C", 0.9983, 0.331, 0.5965], ["Si", 0.1664, 0.6667, 0.5535], ["Si", 0.3334, 0.9998, 0.5531], ["Si", 0.1672, 0.1674, 0.5536], ["Si", 0.3324, 0.4997, 0.5531], ["Si", 0.5001, 0.8328, 0.5533], ["Si", 0.4999, 0.3337, 0.5523], ["Si", 0.6677, 0.6668, 0.5524], ["Si", 0.8333, 0.999, 0.5534], ["Si", 0.6675, 0.1663, 0.5535], ["Si", 0.8331, 0.4993, 0.5533], ["Si", 0.9993, 0.8322, 0.5527], ["Si", 0.9994, 0.3329, 0.554], ["C", 0.1667, 0.5, 0.5392], ["C", 0.3333, 0.8333, 0.5392], ["C", 0.1667, 1.0, 0.5392], ["C", 0.3333, 0.3333, 0.5392], ["C", 0.5, 0.6667, 0.5392], ["C", 0.5, 0.1667, 0.5392], ["C", 0.6667, 0.5, 0.5392], ["C", 0.8333, 0.8333, 0.5392], ["C", 0.6667, 1.0, 0.5392], ["C", 0.8333, 0.3333, 0.5392], ["C", 0.0, 0.6667, 0.5392], ["C", 0.0, 0.1667, 0.5392], ["Si", 0.1667, 0.5, 0.4971], ["Si", 0.3333, 0.8333, 0.4971], ["Si", 0.1667, 1.0, 0.4971], ["Si", 0.3333, 0.3333, 0.4971], ["Si", 0.5, 0.6667, 0.4971], ["Si", 0.5, 0.1667, 0.4971], ["Si", 0.6667, 0.5, 0.4971], ["Si", 0.8333, 0.8333, 0.4971], ["Si", 0.6667, 1.0, 0.4971], ["Si", 0.8333, 0.3333, 0.4971], ["Si", 0.0, 0.6667, 0.4971], ["Si", 0.0, 0.1667, 0.4971], ["C", 0.1667, 0.6667, 0.4831], ["C", 0.3333, 0.0, 0.4831], ["C", 0.1667, 0.1667, 0.4831], ["C", 0.3333, 0.5, 0.4831], ["C", 0.5, 0.8333, 0.4831], ["C", 0.5, 0.3333, 0.4831], ["C", 0.6667, 0.6667, 0.4831], ["C", 0.8333, 0.0, 0.4831], ["C", 0.6667, 0.1667, 0.4831], ["C", 0.8333, 0.5, 0.4831], ["C", 0.0, 0.8333, 0.4831], ["C", 0.0, 0.3333, 0.4831], ["Si", 0.1667, 0.6667, 0.4411], ["Si", 0.3333, 0.0, 0.4411], ["Si", 0.1667, 0.1667, 0.4411], ["Si", 0.3333, 0.5, 0.4411], ["Si", 0.5, 0.8333, 0.4411], ["Si", 0.5, 0.3333, 0.4411], ["Si", 0.6667, 0.6667, 0.4411], ["Si", 0.8333, 0.0, 0.4411], ["Si", 0.6667, 0.1667, 0.4411], ["Si", 0.8333, 0.5, 0.4411], ["Si", 0.0, 0.8333, 0.4411], ["Si", 0.0, 0.3333, 0.4411], ["C", 1.0, 0.5, 0.4273], ["C", 0.1667, 0.8333, 0.4273], ["C", 0.0, 0.0, 0.4273], ["C", 0.1667, 0.3333, 0.4273], ["C", 0.3333, 0.6667, 0.4273], ["C", 0.3333, 0.1667, 0.4273], ["C", 0.5, 0.5, 0.4273], ["C", 0.6667, 0.8333, 0.4273], ["C", 0.5, 1.0, 0.4273], ["C", 0.6667, 0.3333, 0.4273], ["C", 0.8333, 0.6667, 0.4273], ["C", 0.8333, 0.1667, 0.4273], ["Si", 1.0, 0.5, 0.3852], ["Si", 0.1667, 0.8333, 0.3852], ["Si", 0.0, 0.0, 0.3852], ["Si", 0.1667, 0.3333, 0.3852], ["Si", 0.3333, 0.6667, 0.3852], ["Si", 0.3333, 0.1667, 0.3852], ["Si", 0.5, 0.5, 0.3852], ["Si", 0.6667, 0.8333, 0.3852], ["Si", 0.5, 1.0, 0.3852], ["Si", 0.6667, 0.3333, 0.3852], ["Si", 0.8333, 0.6667, 0.3852], ["Si", 0.8333, 0.1667, 0.3852], ["C", 0.1667, 0.6667, 0.3712], ["C", 0.3333, 0.0, 0.3712], ["C", 0.1667, 0.1667, 0.3712], ["C", 0.3333, 0.5, 0.3712], ["C", 0.5, 0.8333, 0.3712], ["C", 0.5, 0.3333, 0.3712], ["C", 0.6667, 0.6667, 0.3712], ["C", 0.8333, 0.0, 0.3712], ["C", 0.6667, 0.1667, 0.3712], ["C", 0.8333, 0.5, 0.3712], ["C", 0.0, 0.8333, 0.3712], ["C", 0.0, 0.3333, 0.3712], ["H", 0.1667, 0.6667, 0.3474], ["H", 0.3333, 0.0, 0.3474], ["H", 0.1667, 0.1667, 0.3474], ["H", 0.3333, 0.5, 0.3474], ["H", 0.5, 0.8333, 0.3474], ["H", 0.5, 0.3333, 0.3474], ["H", 0.6667, 0.6667, 0.3474], ["H", 0.8333, 0.0, 0.3474], ["H", 0.6667, 0.1667, 0.3474], ["H", 0.8333, 0.5, 0.3474], ["H", 0.0, 0.8333, 0.3474], ["H", 0.0, 0.3333, 0.3474], ["Si", 0.9947, 0.5017, 0.0001], ["Si", 0.166, 0.8366, 0.0013], ["Si", 0.0006, 0.9964, 0.9995], ["Si", 0.1677, 0.3414, 0.9997], ["Si", 0.3312, 0.6696, 0.9997], ["Si", 0.331, 0.171, 0.9997], ["Si", 0.4994, 0.501, 0.9994], ["Si", 0.6665, 0.8338, 0.9976], ["Si", 0.5029, 0.0068, 0.9997], ["Si", 0.6634, 0.3283, 0.0015], ["Si", 0.8343, 0.6641, 0.001], ["Si", 0.8364, 0.1689, 0.9988], ["C", 0.1633, 0.6679, 0.0135], ["C", 0.3341, 0.0039, 0.0135], ["C", 0.1639, 0.1686, 0.0129], ["C", 0.3347, 0.5038, 0.0145], ["C", 0.5015, 0.8374, 0.0123], ["C", 0.4987, 0.3338, 0.0139], ["C", 0.6681, 0.6688, 0.0127], ["C", 0.834, 0.9993, 0.012], ["C", 0.6696, 0.1664, 0.0148], ["C", 0.8289, 0.4968, 0.0148], ["C", 0.9985, 0.8325, 0.015], ["C", 0.9995, 0.3373, 0.0137], ["Si", 0.1657, 0.6662, 0.0557], ["Si", 0.3338, 0.001, 0.0557], ["Si", 0.166, 0.167, 0.0554], ["Si", 0.3335, 0.5006, 0.0558], ["Si", 0.5008, 0.8343, 0.0551], ["Si", 0.4993, 0.3332, 0.0558], ["Si", 0.6668, 0.6674, 0.0553], ["Si", 0.8333, 0.9996, 0.055], ["Si", 0.6675, 0.1663, 0.0561], ["Si", 0.8324, 0.4989, 0.0564], ["Si", 0.9994, 0.8332, 0.0563], ["Si", 0.9998, 0.3343, 0.0556], ["C", 0.1667, 0.5, 0.0698], ["C", 0.3333, 0.8333, 0.0698], ["C", 0.1667, 1.0, 0.0698], ["C", 0.3333, 0.3333, 0.0698], ["C", 0.5, 0.6667, 0.0698], ["C", 0.5, 0.1667, 0.0698], ["C", 0.6667, 0.5, 0.0698], ["C", 0.8333, 0.8333, 0.0698], ["C", 0.6667, 1.0, 0.0698], ["C", 0.8333, 0.3333, 0.0698], ["C", 0.0, 0.6667, 0.0698], ["C", 0.0, 0.1667, 0.0698], ["Si", 0.1667, 0.5, 0.1119], ["Si", 0.3333, 0.8333, 0.1119], ["Si", 0.1667, 1.0, 0.1119], ["Si", 0.3333, 0.3333, 0.1119], ["Si", 0.5, 0.6667, 0.1119], ["Si", 0.5, 0.1667, 0.1119], ["Si", 0.6667, 0.5, 0.1119], ["Si", 0.8333, 0.8333, 0.1119], ["Si", 0.6667, 1.0, 0.1119], ["Si", 0.8333, 0.3333, 0.1119], ["Si", 0.0, 0.6667, 0.1119], ["Si", 0.0, 0.1667, 0.1119], ["C", 0.1667, 0.6667, 0.1259], ["C", 0.3333, 0.0, 0.1259], ["C", 0.1667, 0.1667, 0.1259], ["C", 0.3333, 0.5, 0.1259], ["C", 0.5, 0.8333, 0.1259], ["C", 0.5, 0.3333, 0.1259], ["C", 0.6667, 0.6667, 0.1259], ["C", 0.8333, 0.0, 0.1259], ["C", 0.6667, 0.1667, 0.1259], ["C", 0.8333, 0.5, 0.1259], ["C", 0.0, 0.8333, 0.1259], ["C", 0.0, 0.3333, 0.1259], ["Si", 0.1667, 0.6667, 0.1679], ["Si", 0.3333, 0.0, 0.1679], ["Si", 0.1667, 0.1667, 0.1679], ["Si", 0.3333, 0.5, 0.1679], ["Si", 0.5, 0.8333, 0.1679], ["Si", 0.5, 0.3333, 0.1679], ["Si", 0.6667, 0.6667, 0.1679], ["Si", 0.8333, 0.0, 0.1679], ["Si", 0.6667, 0.1667, 0.1679], ["Si", 0.8333, 0.5, 0.1679], ["Si", 0.0, 0.8333, 0.1679], ["Si", 0.0, 0.3333, 0.1679], ["C", 1.0, 0.5, 0.1817], ["C", 0.1667, 0.8333, 0.1817], ["C", 0.0, 0.0, 0.1817], ["C", 0.1667, 0.3333, 0.1817], ["C", 0.3333, 0.6667, 0.1817], ["C", 0.3333, 0.1667, 0.1817], ["C", 0.5, 0.5, 0.1817], ["C", 0.6667, 0.8333, 0.1817], ["C", 0.5, 1.0, 0.1817], ["C", 0.6667, 0.3333, 0.1817], ["C", 0.8333, 0.6667, 0.1817], ["C", 0.8333, 0.1667, 0.1817], ["Si", 1.0, 0.5, 0.2238], ["Si", 0.1667, 0.8333, 0.2238], ["Si", 0.0, 0.0, 0.2238], ["Si", 0.1667, 0.3333, 0.2238], ["Si", 0.3333, 0.6667, 0.2238], ["Si", 0.3333, 0.1667, 0.2238], ["Si", 0.5, 0.5, 0.2238], ["Si", 0.6667, 0.8333, 0.2238], ["Si", 0.5, 1.0, 0.2238], ["Si", 0.6667, 0.3333, 0.2238], ["Si", 0.8333, 0.6667, 0.2238], ["Si", 0.8333, 0.1667, 0.2238], ["C", 0.1667, 0.6667, 0.2378], ["C", 0.3333, 0.0, 0.2378], ["C", 0.1667, 0.1667, 0.2378], ["C", 0.3333, 0.5, 0.2378], ["C", 0.5, 0.8333, 0.2378], ["C", 0.5, 0.3333, 0.2378], ["C", 0.6667, 0.6667, 0.2378], ["C", 0.8333, 0.0, 0.2378], ["C", 0.6667, 0.1667, 0.2378], ["C", 0.8333, 0.5, 0.2378], ["C", 0.0, 0.8333, 0.2378], ["C", 0.0, 0.3333, 0.2378], ["H", 0.1667, 0.6667, 0.2616], ["H", 0.3333, 0.0, 0.2616], ["H", 0.1667, 0.1667, 0.2616], ["H", 0.3333, 0.5, 0.2616], ["H", 0.5, 0.8333, 0.2616], ["H", 0.5, 0.3333, 0.2616], ["H", 0.6667, 0.6667, 0.2616], ["H", 0.8333, 0.0, 0.2616], ["H", 0.6667, 0.1667, 0.2616], ["H", 0.8333, 0.5, 0.2616], ["H", 0.0, 0.8333, 0.2616], ["H", 0.0, 0.3333, 0.2616], ["O", 0.5391, 0.5654, 0.7375], ["Sc", 0.2653, 0.0301, 0.8183], ["B", 0.8843, 0.8608, 0.8547], ["B", 0.3494, 0.5974, 0.7925], ["O", 0.0119, 0.9703, 0.9625], ["O", 0.2959, 0.6859, 0.7899], ["O", 0.0615, 0.1926, 0.9136], ["O", 0.7677, 0.861, 0.842], ["Sc", 0.9051, 0.0721, 0.8262], ["B", 0.8831, 0.5581, 0.949], ["O", 0.7612, 0.3105, 0.819], ["O", 0.7486, 0.8982, 0.9092], ["O", 0.966, 0.653, 0.7687], ["O", 0.3022, 0.63, 0.7115], ["O", 0.1259, 0.2919, 0.7468], ["Sc", 0.6085, 0.3306, 0.8432], ["O", 0.966, 0.5, 0.9622], ["O", 0.8007, 0.2023, 0.7312], ["Sc", 0.3657, 0.5458, 0.9407], ["O", 0.5705, 0.6396, 0.6883], ["B", 0.5327, 0.5812, 0.8274], ["O", 0.8822, 0.3494, 0.904], ["B", 0.2046, 0.2983, 0.9113], ["O", 0.1197, 0.8067, 0.8302], ["O", 0.6718, 0.8348, 0.9608], ["O", 0.8313, 0.1329, 0.6474], ["Sc", 0.8688, 0.0076, 0.6742], ["O", 0.8286, 0.0983, 0.7858], ["O", 0.5176, 0.7252, 0.9174], ["O", 0.3283, 0.6622, 0.6457], ["O", 0.5167, 0.6166, 0.8542], ["O", 0.8163, 0.3753, 0.6968], ["O", 0.4479, 0.2786, 0.7461], ["Sc", 0.9012, 0.582, 0.6789], ["O", 0.4945, 0.9937, 0.6453], ["Sc", 0.797, 0.2619, 0.7768], ["O", 0.1681, 0.3531, 0.6471], ["B", 0.1343, 0.3894, 0.7677], ["B", 0.0702, 0.8991, 0.6609], ["O", 0.5749, 0.4849, 0.8177], ["B", 0.0893, 0.9051, 0.9493], ["O", 0.7245, 0.4052, 0.8765], ["Sc", 0.6176, 0.2855, 0.7204], ["O", 0.6593, 0.7932, 0.6459], ["O", 0.0786, 0.0559, 0.805], ["O", 0.9623, 0.932, 0.7581], ["B", 0.4953, 0.0165, 0.6751], ["O", 0.0237, 0.3496, 0.7053], ["B", 0.0534, 0.2507, 0.7203], ["O", 0.0397, 0.8756, 0.6899], ["O", 0.85, 0.1784, 0.9629], ["O", 0.325, 0.6726, 0.9643], ["B", 0.5701, 0.539, 0.7094], ["O", 0.9929, 0.5038, 0.8328], ["O", 0.4931, 0.4994, 0.9638], ["B", 0.0714, 0.9859, 0.779], ["B", 0.9004, 0.3577, 0.8331], ["B", 0.2148, 0.7161, 0.8776], ["O", 0.4857, 0.6301, 0.8012], ["B", 0.22, 0.6943, 0.716], ["O", 0.8359, 0.5336, 0.9206], ["B", 0.5527, 0.1759, 0.9516], ["O", 0.3703, 0.185, 0.6448], ["O", 0.1576, 0.8484, 0.9651], ["O", 0.9918, 0.9942, 0.8642], ["O", 0.4922, 0.932, 0.6966], ["O", 0.9973, 0.1171, 0.71], ["B", 0.4843, 0.0109, 0.8381], ["B", 0.3727, 0.2125, 0.9346], ["B", 0.5858, 0.6517, 0.6577], ["O", 0.6343, 0.3171, 0.6443], ["O", 0.74, 0.9028, 0.7067], ["B", 0.034, 0.7505, 0.855], ["O", 0.1848, 0.9584, 0.7736], ["Sc", 0.4733, 0.4412, 0.7749], ["O", 0.227, 0.4334, 0.9074], ["O", 0.5423, 0.1343, 0.7622], ["O", 0.8357, 0.6597, 0.6456], ["Sc", 0.0854, 0.6326, 0.8005], ["O", 0.3205, 0.1776, 0.9632], ["O", 0.0106, 0.9769, 0.6456], ["O", 0.151, 0.8536, 0.6453], ["O", 0.4456, 0.1127, 0.8486], ["O", 0.4204, 0.2242, 0.796], ["O", 0.7566, 0.4245, 0.7553], ["Sc", 0.1742, 0.5168, 0.6707], ["O", 0.5037, 0.1517, 0.6829], ["Sc", 0.0593, 0.8242, 0.7338], ["O", 0.6502, 0.305, 0.965], ["Sc", 0.9648, 0.9855, 0.9111], ["O", 0.6026, 0.4404, 0.6997], ["B", 0.5027, 0.226, 0.6568], ["O", 0.9026, 0.7416, 0.8576], ["O", 0.088, 0.904, 0.9196], ["B", 0.4625, 0.2013, 0.7689], ["Sc", 0.9926, 0.3242, 0.936], ["O", 0.3169, 0.2679, 0.9142], ["O", 0.4828, 0.1883, 0.9266], ["O", 0.865, 0.6374, 0.7231], ["O", 0.1001, 0.6468, 0.6983], ["B", 0.6457, 0.8191, 0.9309], ["B", 0.8567, 0.566, 0.7492], ["O", 0.8517, 0.649, 0.9649], ["Sc", 0.8119, 0.9982, 0.746], ["O", 0.5715, 0.9711, 0.8508], ["B", 0.8152, 0.4258, 0.9004], ["O", 0.513, 0.0424, 0.9634], ["O", 0.5175, 0.5258, 0.6427], ["O", 0.2715, 0.4526, 0.7822], ["O", 0.1698, 0.3665, 0.964], ["O", 0.001, 0.5086, 0.6467], ["O", 0.0307, 0.4199, 0.7751], ["O", 0.4104, 0.9553, 0.8109], ["O", 0.2491, 0.8009, 0.7369], ["O", 0.938, 0.2582, 0.8396], ["B", 0.879, 0.309, 0.7103], ["O", 0.0873, 0.7033, 0.8785], ["Sc", 0.5267, 0.7803, 0.714], ["Sc", 0.4229, 0.9015, 0.7684], ["Sc", 0.5726, 0.8059, 0.8736], ["O", 0.3376, 0.7347, 0.8753], ["O", 0.579, 0.8747, 0.7542]]}, "definitions": "The barrier for holes is the channel's valence edge less the insulator's, and that for electrons is the insulator's conduction edge less the channel's. By our own rule, the glass's valence edge passes over one filled level for every 20 anions, which in oxides usually puts it 0.2 to 0.7 eV under the highest, and with nitrogen can put it further. Its conduction edge passes over up to as many empty levels that are spread over fewer than ten atoms.", "run_times": ["r²SCAN and HSE06 on the channel's crystal (8 atoms): 8 s on 16 vCPUs (Intel Xeon).", "melt, quench and vibrations of the glass with PET-MAD, 6 runs (120 atoms): 2,357 to 3,299 s each on 4 vCPUs (AMD EPYC).", "r²SCAN relaxation of the glass in the DFT code, 6 runs (120 atoms): 150 to 556 s each on 16 vCPUs (AMD EPYC).", "levels of the glass in the DFT code, once with HSE06 and twice with dielectric-dependent PBE0, 6 runs (120 atoms): 279 to 596 s each on 16 vCPUs (AMD EPYC, Intel Xeon).", "melt and quench of the insulator on the channel with PET-MAD, 10 runs (290 atoms): 1,171 to 2,320 s each on 16 vCPUs (AMD EPYC, Intel Xeon).", "r²SCAN relaxation of the stack in the DFT code, 10 runs (386 atoms): 237 to 563 s each on 16 vCPUs (AMD EPYC, Intel Xeon)."]}